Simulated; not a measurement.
{"material": "amorphous Sb₃₃As₁₇Se₅₀", "nominal_atomic_percent": {"As": 17.0, "Sb": 33.0, "Se": 50.0}, "how_its_cells_were_made": "A learned potential (a NEP) cooled 6 melts of about 100 atoms (starting temperature 1200 K) at 0.7 K/ps, under 0.3 GPa, and another, PET-MAD, annealed them. VASP, in r²SCAN+rVV10 without spin, then relaxed each glass's atoms and volume at 0 K. The melts were cooled under a load, which was chosen to bring six trial glasses near their measured densities. So fast a quench leaves more disorder than a real glass has, and the composition may really crystallise or unmix.", "cell": "Number 2 of 6. One cell's values scatter about the glass's.", "atoms_in_the_cell": {"As": 17, "Sb": 33, "Se": 50}, "structure": {"method": "A learned potential's quench, last relaxed in r²SCAN+rVV10 by our DFT code.", "cubic_cell_side_angstrom": 14.318, "positions_angstrom": {"As": [[5.27, 2.77, 0.38], [1.0, 8.6, 5.26], [7.7, 2.64, 11.91], [8.94, 2.95, 1.16], [5.67, 3.43, 6.01], [7.34, 2.11, 2.93], [8.33, 5.33, 4.46], [10.83, 1.43, 1.56], [3.2, 9.06, 4.29], [4.2, 1.67, 3.48], [7.96, 2.99, 5.19], [0.99, 4.23, 9.5], [5.77, 12.61, 13.99], [4.32, 4.13, 4.04], [2.61, 4.69, 5.68], [7.38, 1.58, 14.1], [13.07, 3.29, 10.07]], "Sb": [[14.19, 6.61, 8.86], [4.68, 5.46, 11.73], [13.72, 12.63, 9.75], [12.29, 1.28, 13.63], [12.48, 0.01, 3.89], [9.69, 10.78, 4.55], [3.44, 11.72, 4.71], [6.74, 6.17, 8.65], [3.04, 10.05, 13.64], [4.29, 6.29, 1.8], [2.98, 13.23, 11.66], [7.66, 8.22, 11.86], [10.54, 10.45, 8.99], [11.29, 6.92, 4.65], [11.48, 2.93, 6.32], [9.43, 13.52, 1.11], [13.38, 12.04, 0.08], [6.35, 9.51, 1.87], [1.17, 13.68, 7.55], [0.04, 7.16, 14.13], [10.81, 8.8, 0.85], [2.19, 9.7, 9.71], [6.91, 11.43, 8.26], [13.89, 9.57, 3.18], [4.59, 8.92, 6.56], [0.72, 6.07, 4.38], [2.88, 1.39, 8.91], [1.57, 3.03, 13.45], [11.09, 6.4, 12.19], [7.0, 1.13, 8.5], [13.43, 12.28, 5.85], [1.2, 2.36, 5.61], [10.46, 1.13, 10.21]], "Se": [[13.34, 2.88, 4.33], [4.78, 11.58, 1.64], [1.88, 1.31, 3.34], [3.83, 14.16, 13.93], [9.5, 6.2, 6.42], [9.76, 7.69, 10.34], [12.58, 8.57, 12.65], [5.09, 8.12, 14.23], [8.7, 9.81, 7.19], [10.45, 4.77, 3.39], [9.35, 2.63, 8.46], [2.28, 8.24, 11.93], [11.56, 12.87, 8.15], [8.2, 10.58, 0.53], [2.4, 7.52, 8.34], [5.14, 11.2, 12.12], [11.74, 5.11, 9.36], [14.0, 10.11, 9.13], [1.38, 8.86, 1.3], [0.93, 11.64, 12.48], [6.26, 4.94, 0.75], [4.72, 1.18, 5.83], [9.43, 8.43, 3.27], [4.76, 14.06, 9.57], [4.62, 2.9, 12.35], [13.1, 1.79, 8.13], [10.11, 2.96, 12.12], [11.9, 9.98, 5.61], [1.56, 5.02, 11.68], [9.28, 6.99, 14.15], [12.51, 6.84, 1.66], [10.47, 0.72, 5.36], [14.19, 0.1, 0.67], [2.84, 11.73, 7.29], [8.07, 13.51, 7.22], [7.36, 5.61, 11.63], [5.93, 8.37, 9.77], [4.66, 4.67, 9.26], [11.35, 12.65, 13.01], [7.75, 14.09, 3.14], [6.01, 10.86, 5.38], [7.93, 0.34, 10.92], [13.53, 5.63, 6.5], [2.19, 5.01, 1.05], [13.5, 3.62, 14.26], [5.85, 6.74, 6.16], [8.63, 11.39, 10.41], [11.19, 12.18, 2.63], [0.7, 11.92, 3.56], [1.4, 1.07, 11.1]]}}, "density": {"method": "The volume that VASP's r²SCAN+rVV10 gave after the learned potential's quench.", "known_error": "It was about 4% under the measured density in 32 chalcogenide glasses and films.", "g_per_cm3": 5.23}, "thermal_conductivity": {"method": "Calculated by the harmonic theory of Allen and Feldman, in r²SCAN+rVV10 without spin, by our plane-wave PAW DFT code. That relaxed the cell's atoms again at its volume, to 0.003 eV/Å, and found its force constants by perturbation theory, at 300 eV and Γ. They were interpolated to 4×4×4 wavevectors, with the long-ranged forces of the Born charges. A mode's diffusivity sums its couplings to the others by the heat flux, and we gave that sum's delta function a Gaussian's standard deviation of 0.35 meV, which is four spacings of the lower half of the modes. The modes have Bose–Einstein statistics, and the structure is frozen at every temperature. Anharmonicity, the long free paths of sound waves, any electrons' heat and a film's interfaces are left out.", "known_error": "It usually reads low, and it failed its check on changes. For about 35 chalcogenide glasses and films at room temperature, it gave a median of about 0.75 of the measured value, and 0.6 to 1.15 for eight in ten. Most bulk selenides read about 0.7, as did Ge₂Sb₂Te₅, the best-measured film, while one laboratory's films and two Te-rich glasses mostly read high. It followed the changes among bulk Ge–Ga–Se glasses, but among like tellurides it did worse than assuming none. Other temperatures are unchecked, and many such glasses soften or crystallise below 600 K.", "cautions": ["Some of these results are doubtful; see the notes after them."], "at_300_k_w_per_m_k": 0.185, "along_x_y_and_z_at_300_k_w_per_m_k": [0.221, 0.17, 0.165], "by_temperature_w_per_m_k": {"100 K": 0.167, "150 K": 0.178, "200 K": 0.182, "250 K": 0.184, "300 K": 0.185, "400 K": 0.187, "500 K": 0.187, "600 K": 0.188}, "notes_on_the_results": {"cautions": ["In this cell, some interpolated modes away from Γ are imaginary, and are left out."]}}, "dielectric_response": {"method": "Perturbation theory in r²SCAN+rVV10 by our DFT code, on one shifted k-point, with the ions' part from the harmonic modes at Γ. One soft mode can dominate that part in a cell.", "known_error": "These weren't checked against measurements, and defect levels in a quenched cell's gap can inflate them. In 99 chalcogenide cells the electronic constant was a median 6% above that of a method in VASP, and the static one 9%. In this cell, the program warned that the k-points may be too few for this response.", "electronic_dielectric_constant": 12.2, "static_dielectric_constant": 40.1, "mean_born_charges_e": {"As": 0.5, "Sb": 3.18, "Se": -2.27}}, "run_times": ["r²SCAN+rVV10 relaxation, perturbation theory with a field and Allen–Feldman sums in our DFT code (100 atoms): 1,128 s on 16 vCPUs (AMD EPYC)."]}